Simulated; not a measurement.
{"series": "Core levels of the products of the adsorption of compounds of Hf on bare CoSi₂(111), ending in a Si–Co–Si trilayer", "what_changes": "the ligands", "about": "These values are gathered from the members' own records, and the series may have further members that aren't given here. A pair of members is compared in the methods that have both. The methods disagree on it if two put it in opposite orders, each by more than any stated margin, and it's otherwise too close to tell if one is within that margin. Signs are counted likewise. A percentage is null where the mean size is within the margin. Agreement between methods doesn't show that they're right.", "quantities": [{"quantity": "Hf 4f7/2 binding energy from the Fermi level, in eV", "methods_and_checks": ["Plane-wave PAW DFT in VASP 6.6.1, as the difference of total energies with and without a core hole, corrected on a surface for the hole's periodic images. Each functional takes the same structure, which r²SCAN+rVV10 in our DFT code relaxed, mostly from a learned potential's proposal. Each element's binding energies are tied to one measured line, so the functionals' agreement on their size shows little, and it's their changes between members that test them. The runs have a frozen core, and on our test molecules r²SCAN's 2p shifts of Al, Si, P and S were on average 6 to 7% larger than all-electron PySCF's, by up to 0.6 eV, and some metals' were off by as large a share or more. A small shift whose initial- and final-state parts nearly cancel can be off by a larger one. A member with unlike atoms of an element gives the sort that its note names. Unless the quantity names an element, that atom can be of another element from one member to the next, as the one that binds comes first. Outside metals each face has its own zero, its vacuum level, so a change of binding energy between faces includes that of their potentials, and spectra wouldn't show it as it stands. Members can differ in their site and coverage, and their own records have the known errors."], "members": [{"member": "HfCl4", "note": "4f7/2 of Hf in Cl3Hf, bonded to 3 Cl, and to 4 Si and 3 Co of the surface; its sort is unchecked against measurements", "r²SCAN": 15.64, "RPBE": 15.52, "PBEsol": 15.46}, {"member": "HfI4", "note": "4f7/2 of Hf in HfI3, bonded to 3 I, and to 4 Si and 3 Co of the surface; its sort is unchecked against measurements", "r²SCAN": 15.45, "RPBE": 15.32, "PBEsol": 15.28}], "agreement": {"margin": 0.1, "all methods": {"on_each_member's_sign": {"agree": 2, "disagree": 0}, "on_each_pair's_order": {"agree": 1, "disagree": 0}}, "RPBE against r²SCAN": {"on_each_member's_sign": {"agree": 2, "disagree": 0}, "on_each_pair's_order": {"agree": 1, "disagree": 0}, "mean_difference": -0.125, "mean_absolute_difference_as_percent_of_the_mean_size": 0.8, "mean_absolute_difference_in_changes_between_members_as_percent_of_their_mean_size": 5.3}, "PBEsol against r²SCAN": {"on_each_member's_sign": {"agree": 2, "disagree": 0}, "on_each_pair's_order": {"agree": 1, "disagree": 0}, "mean_difference": -0.175, "mean_absolute_difference_as_percent_of_the_mean_size": 1.1, "mean_absolute_difference_in_changes_between_members_as_percent_of_their_mean_size": 5.3}}}, {"quantity": "shift of the named atom's line from the free molecule's, in eV", "methods_and_checks": ["Plane-wave PAW DFT in VASP 6.6.1, as the difference of total energies with and without a core hole, corrected on a surface for the hole's periodic images. Each functional takes the same structure, which r²SCAN+rVV10 in our DFT code relaxed, mostly from a learned potential's proposal. Each element's binding energies are tied to one measured line, so the functionals' agreement on their size shows little, and it's their changes between members that test them. The runs have a frozen core, and on our test molecules r²SCAN's 2p shifts of Al, Si, P and S were on average 6 to 7% larger than all-electron PySCF's, by up to 0.6 eV, and some metals' were off by as large a share or more. A small shift whose initial- and final-state parts nearly cancel can be off by a larger one. A member with unlike atoms of an element gives the sort that its note names. Unless the quantity names an element, that atom can be of another element from one member to the next, as the one that binds comes first. Outside metals each face has its own zero, its vacuum level, so a change of binding energy between faces includes that of their potentials, and spectra wouldn't show it as it stands. Members can differ in their site and coverage, and their own records have the known errors."], "members": [{"member": "HfCl4", "note": "4f7/2 of Hf in Cl3Hf, bonded to 3 Cl, and to 4 Si and 3 Co of the surface; counted from free HfCl4's Hf bonded to 4 Cl; its sort is unchecked against measurements", "r²SCAN": -3.34, "RPBE": -3.33, "PBEsol": -3.23}, {"member": "HfI4", "note": "4f7/2 of Hf in HfI3, bonded to 3 I, and to 4 Si and 3 Co of the surface; counted from free HfI4's Hf bonded to 4 I; its sort is unchecked against measurements", "r²SCAN": -2.55, "RPBE": -2.54, "PBEsol": -2.48}], "agreement": {"margin": 0.1, "all methods": {"on_each_member's_sign": {"agree": 2, "disagree": 0}, "on_each_pair's_order": {"agree": 1, "disagree": 0}}, "RPBE against r²SCAN": {"on_each_member's_sign": {"agree": 2, "disagree": 0}, "on_each_pair's_order": {"agree": 1, "disagree": 0}, "mean_difference": 0.01, "mean_absolute_difference_as_percent_of_the_mean_size": 0.3, "mean_absolute_difference_in_changes_between_members_as_percent_of_their_mean_size": 0.0}, "PBEsol against r²SCAN": {"on_each_member's_sign": {"agree": 2, "disagree": 0}, "on_each_pair's_order": {"agree": 1, "disagree": 0}, "mean_difference": 0.09, "mean_absolute_difference_as_percent_of_the_mean_size": 3.1, "mean_absolute_difference_in_changes_between_members_as_percent_of_their_mean_size": 5.1}}}, {"quantity": "shift from the substrate's own line, of a surface atom that the species has changed, in eV", "methods_and_checks": ["Plane-wave PAW DFT in VASP 6.6.1, as the difference of total energies with and without a core hole, corrected on a surface for the hole's periodic images. Each functional takes the same structure, which r²SCAN+rVV10 in our DFT code relaxed, mostly from a learned potential's proposal. Each element's binding energies are tied to one measured line, so the functionals' agreement on their size shows little, and it's their changes between members that test them. The runs have a frozen core, and on our test molecules r²SCAN's 2p shifts of Al, Si, P and S were on average 6 to 7% larger than all-electron PySCF's, by up to 0.6 eV, and some metals' were off by as large a share or more. A small shift whose initial- and final-state parts nearly cancel can be off by a larger one. A member with unlike atoms of an element gives the sort that its note names. Unless the quantity names an element, that atom can be of another element from one member to the next, as the one that binds comes first. Outside metals each face has its own zero, its vacuum level, so a change of binding energy between faces includes that of their potentials, and spectra wouldn't show it as it stands. Members can differ in their site and coverage, and their own records have the known errors."], "members": [{"member": "HfCl4", "note": "2p3/2 of surface Si bonded to 3 Co and 2 Si, and to Cl and Hf of the species; its sort is unchecked against measurements", "r²SCAN": 0.08, "RPBE": 0.05, "PBEsol": 0.07}, {"member": "HfI4", "note": "2p3/2 of surface Si bonded to 3 Co and 2 Si, and to I and Hf of the species; its sort is unchecked against measurements", "r²SCAN": -0.14, "RPBE": -0.16, "PBEsol": -0.13}], "agreement": {"margin": 0.1, "all methods": {"on_each_member's_sign": {"agree": 1, "disagree": 0, "too_close_to_tell": 1}, "on_each_pair's_order": {"agree": 1, "disagree": 0}}, "RPBE against r²SCAN": {"on_each_member's_sign": {"agree": 1, "disagree": 0, "too_close_to_tell": 1}, "on_each_pair's_order": {"agree": 1, "disagree": 0}, "mean_difference": -0.025, "mean_absolute_difference_as_percent_of_the_mean_size": 22.7, "mean_absolute_difference_in_changes_between_members_as_percent_of_their_mean_size": 4.5}, "PBEsol against r²SCAN": {"on_each_member's_sign": {"agree": 1, "disagree": 0, "too_close_to_tell": 1}, "on_each_pair's_order": {"agree": 1, "disagree": 0}, "mean_difference": 0.0, "mean_absolute_difference_as_percent_of_the_mean_size": 9.1, "mean_absolute_difference_in_changes_between_members_as_percent_of_their_mean_size": 9.1}}}]}